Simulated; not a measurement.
{"formula": "Cd3As2", "space_group": "I4_1/acd", "property": "relaxed structure and ground state", "method": {"name": "LAK", "program": "VASP 6.6.1", "in_general": "The crystal is relaxed with density functional theory in VASP, a plane-wave PAW code, using LAK, a meta-GGA functional, with spin. DFT starts from a learned potential's guess (PET-MAD or PET-OMat) where that lies near the starting structure, and from the starting structure too where the guess goes far. A few collinear magnetic orders are tried wherever a moment survives, and the relaxation keeps the starting symmetry unless such an order lowers it. All this is at 0 K, for perfectly ordered crystals, without zero-point energy, spin–orbit coupling, a Hubbard U or long-range dispersion forces. VASP gives the energies, forces and stresses, and our own optimiser moves the atoms and the cell, with the stress corrected for the finite cutoff."}, "structure": {"origin_choice": 2, "cell": {"a": 13.013, "c": 26.168}, "sites": [["Cd", "32g", 0.1056, 0.1408, 0.3229], ["Cd", "32g", 0.1193, 0.104, 0.0625], ["Cd", "32g", 0.1188, 0.1085, 0.6976], ["As", "16d", 0, 0.25, 0.2491], ["As", "16e", 0.2399, 0, 0.25], ["As", "32g", 0.0067, 0.0037, 0.6268]], "relaxed_in": "LAK", "starting_structure": "a measured one from the Crystallography Open Database", "before_relaxation": {"space_group": "I4_1/acd", "origin_choice": 2, "cell": {"a": 12.633, "c": 25.427}, "sites": [["Cd", "32g", 0.1078, 0.1383, 0.3225], ["Cd", "32g", 0.1188, 0.1061, 0.0625], ["Cd", "32g", 0.1196, 0.1105, 0.6975], ["As", "16d", 0, 0.25, 0.2507], ["As", "16e", 0.2392, 0, 0.25], ["As", "32g", 0.0079, 0.004, 0.6268]]}}, "values": {"volume_Å3_per_atom": 27.7, "density_g_per_cm3": 5.84, "formation_energy_eV_per_atom": -0.23, "band_gap_eV": 0.0, "magnetic_order": "none"}, "measured": ["Measured at 100 K: a = 12.633 Å and c = 25.427 Å (Ali et al., Inorganic Chemistry, 2014; COD 4337945). The relaxed volume is 9.2% larger. In the measured cell, the relaxed fractional coordinates put every atom within 0.05 Å of its measured place."], "notes_on_the_results": {"notes": ["Relaxed Cd₃As₂: space group I4_1/acd, 80 atoms in the primitive cell, 27.70 Å³ per atom, 5.84 g/cm³", "Neighbours: Cd1 has 4 As (3 at 2.72 to 2.76 and 1 at 3.17 Å) [CdAs₄ tetrahedron, uneven bonds, angles 99 to 118°]. Cd2 has 4 As at 2.66 to 3.03 Å and 3 Cd (1 at 3.31, 1 at 3.42 and 1 at 3.47 Å) [CdAs₄ tetrahedron, uneven bonds, angles 99 to 124°]. Cd3 has 4 As (3 at 2.69 to 2.76 and 1 at 3.10 Å) and 2 Cd at 3.42 and 3.47 Å [CdAs₄ tetrahedron, uneven bonds, angles 98 to 119°]. As1 has 6 Cd (4 at 2.76 and 2 at 2.94 Å). As2 has 6 Cd (2 at 2.66, 2 at 2.69 and 2 at 3.17 Å). As3 has 6 Cd at 2.69 to 3.10 Å.", "Formation energy: −0.230 eV per atom, from hcp Cd (space group P6_3/mmc) and grey As (space group R-3m).", "Magnetism: no moments. No lower state came from starting with parallel spins.", "Band gap (LAK): none, or under 0.05 eV, as the valence and conduction bands touch or nearly do. The density of states at the Fermi level, averaged over about 0.1 eV, is under 0.02 per eV per atom."]}, "run_times": {"this_calculation": ["The learned potential PET-MAD, first guess at the structure, which DFT may not use (80 atoms): 16 s on 4 vCPUs (AMD EPYC).", "VASP, LAK single point, 4 runs (80 atoms): from 62 min (16 k-points, light settings) to 2.4 h (16 k-points, spin-polarised, light settings) on 16 vCPUs, summing to 6.8 h.", "The learned potential PET-OMat, finite-difference Hessian to precondition DFT's relaxation, 2 runs (80 atoms): 14 to 15 s each on 4 vCPUs.", "VASP, LAK relaxation, 2 runs (80 atoms): 2.6 h (9 k-points, 9 steps) and 3.2 h (16 k-points, 6 steps) on 32 vCPUs.", "VASP, LAK single point with band energies (80 atoms, 3×3×3 k-mesh, bands at 34 k-points): 7.3 h on 32 vCPUs (AMD EPYC).", "Together these used 528 vCPU-hours."]}}